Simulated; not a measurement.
{"formula": "Li2CaSiS4", "space_group": "I-42m", "property": "effective masses", "method": {"name": "r²SCAN without spin–orbit coupling or phonons, as the bare bands' conductivity masses, averaged over each edge's carriers at 300 K", "program": "The DFT code and BoltzTraP2 26.3.1", "known_error": "In our tests against HSE06 with spin–orbit coupling, r²SCAN's mean masses were 8% off for the electrons of 12 semiconductors and 13% off for the holes of nine, which were mostly too light."}, "notes": ["A carrier's mass is the harmonic mean over directions.", "The distance to the next band is the least at one k-point, among the states within 0.1 eV of the edge.", "Coordinates of k are in the reciprocal axes of the conventional cell.", "The remaining notes are on the crystal's structure and ground state.", "The gap in r²SCAN is typically 20 to 30% too narrow, by our tests."], "structure": {"cell": {"a": 6.43, "c": 7.482}, "sites": [["Li", "4d", 0, 0.5, 0.25], ["Ca", "2a", 0, 0, 0], ["Si", "2b", 0, 0, 0.5], ["S", "8i", 0.1927, 0.1927, 0.339]], "relaxed_in": "r²SCAN", "starting_structure": "a calculated one, made by putting other elements into a structure from the Materials Project or the Crystallography Open Database and relaxing it with the learned potential PET-OMat"}, "values": {"electron_mass_mₑ": 0.49, "electron_masses_by_direction_mₑ": {"in the ab plane": 0.52, "along c": 0.45}, "electron_density_of_states_mass_mₑ": 0.48, "effective_density_of_conduction_states_at_300_K_per_cm3": 8.5e+18, "conduction_bottom_at": "zone-boundary point k = (0, 0, 1)", "distance_to_the_next_conduction_band_eV": 1.34, "hole_mass_mₑ": 0.8, "hole_masses_by_direction_mₑ": {"in the ab plane": 0.68, "along c": 1.2}, "hole_density_of_states_mass_mₑ": 0.79, "effective_density_of_valence_states_at_300_K_per_cm3": 1.7e+19, "valence_top_at": "zone-boundary point k = (0, 0, 1)", "distance_to_the_next_valence_band_eV": 0.36}, "ground_state": {"method": "r²SCAN", "program": "dft", "energy_above_hull_meV_per_atom": 9, "magnetic_order": "none"}, "run_times": {"this_property": ["r²SCAN single point with band energies, 4 runs (8 atoms, 75 k-points): from 5 s (bands at 16 k-points) to 11 s (bands at 99 k-points) on 4 vCPUs (AMD EPYC), summing to 32 s.", "r²SCAN single point with band energies, 2 runs (8 atoms, 75 k-points, bands at 320 k-points): 8 to 10 s each on 16 vCPUs (AMD EPYC).", "BoltzTraP2, band interpolation and Boltzmann transport (8 atoms, 4 bands, 196 irreducible k-points): 12 s on 4 vCPUs (AMD EPYC).", "Together these used 7.7 vCPU-minutes."]}}